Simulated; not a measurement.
{"material": "amorphous Si₈₁Al₁₉ oxynitride with 50% N", "nominal_atomic_percent": {"Al": 7.53, "N": 30.19, "O": 30.19, "Si": 32.09}, "how_its_cells_were_made": "The learned potential PET-MAD-S 1.6 cooled 6 melts of about 99 atoms (starting temperature 4000 to 4400 K) at 87 to 96 K/ps, with its pressure corrected to DFT's, to 45% of their starting temperature, and then to 300 K in a few ps. VASP, in r²SCAN+rVV10 without spin, then relaxed each glass's atoms and volume at 0 K. Springs kept the hot anions from pairing. So fast a quench leaves more disorder than a real glass has, and the composition may really crystallise or unmix.", "cell": "Number 4 of 6. One cell's values scatter about the glass's.", "atoms_in_the_cell": {"Al": 8, "N": 30, "O": 31, "Si": 32}, "structure": {"method": "A learned potential's quench, last relaxed in r²SCAN+rVV10 by our DFT code.", "cubic_cell_side_angstrom": 10.705, "positions_angstrom": {"Al": [[2.77, 8.99, 4.87], [3.6, 5.97, 4.09], [8.24, 9.67, 3.01], [6.96, 5.92, 4.93], [2.93, 5.83, 7.04], [9.56, 7.4, 9.1], [6.93, 2.0, 1.93], [3.3, 10.61, 10.15]], "N": [[1.59, 8.48, 3.5], [0.22, 5.98, 3.36], [6.91, 8.88, 3.92], [8.32, 4.82, 4.09], [7.87, 10.13, 6.06], [9.67, 3.9, 9.64], [9.87, 9.71, 3.89], [3.17, 1.94, 7.03], [0.12, 3.46, 4.43], [2.38, 1.71, 4.22], [0.76, 0.47, 2.15], [0.79, 1.9, 6.47], [9.26, 3.83, 6.74], [5.53, 8.79, 6.35], [1.53, 10.24, 10.31], [4.06, 1.47, 9.7], [5.16, 8.28, 1.65], [2.59, 7.53, 0.37], [3.06, 7.19, 5.62], [1.48, 4.93, 0.08], [9.26, 4.05, 1.89], [5.34, 6.73, 4.33], [4.84, 5.93, 7.12], [3.6, 5.7, 2.2], [8.51, 2.06, 5.25], [3.95, 3.62, 0.75], [8.02, 2.01, 0.43], [6.53, 4.34, 5.85], [1.8, 3.27, 2.37], [6.4, 3.92, 2.06]], "O": [[0.21, 8.77, 1.37], [5.23, 3.34, 8.11], [9.63, 0.01, 0.01], [4.5, 9.37, 10.08], [0.59, 7.63, 9.73], [2.9, 4.48, 4.59], [4.17, 9.16, 3.87], [10.21, 10.22, 6.91], [5.43, 1.39, 1.46], [3.03, 1.11, 1.28], [1.39, 10.2, 5.4], [5.39, 0.59, 7.62], [8.29, 0.62, 8.61], [0.17, 2.3, 0.32], [3.51, 10.42, 5.93], [6.79, 7.84, 10.4], [1.54, 2.85, 8.98], [1.88, 4.45, 6.97], [7.61, 0.73, 3.19], [2.53, 6.38, 8.6], [9.08, 6.77, 10.63], [8.3, 8.8, 1.55], [5.07, 5.98, 0.29], [9.78, 6.06, 8.07], [7.52, 6.34, 1.95], [7.33, 4.87, 8.37], [5.86, 0.75, 5.13], [8.74, 8.76, 8.43], [0.05, 7.9, 5.61], [6.85, 10.37, 0.01], [7.66, 7.19, 5.89]], "Si": [[7.79, 4.81, 2.39], [8.73, 10.12, 7.59], [5.86, 9.06, 0.17], [0.58, 7.31, 4.17], [5.07, 4.71, 1.35], [5.43, 8.33, 3.36], [0.37, 0.53, 0.46], [4.26, 1.99, 0.57], [1.84, 2.92, 7.38], [8.13, 0.54, 10.25], [8.01, 3.69, 5.54], [9.24, 3.14, 0.43], [2.26, 0.98, 5.82], [1.28, 8.65, 0.17], [4.07, 7.07, 1.09], [7.95, 7.44, 0.79], [10.15, 2.66, 5.81], [10.56, 9.55, 5.48], [1.82, 6.44, 9.97], [2.04, 1.54, 2.54], [5.12, 10.48, 6.25], [8.97, 4.69, 8.2], [2.55, 4.41, 1.38], [0.62, 3.65, 9.98], [10.02, 4.6, 3.45], [1.83, 3.38, 4.11], [7.49, 0.75, 4.93], [5.96, 4.65, 7.44], [4.78, 7.26, 6.04], [0.48, 9.57, 2.78], [4.5, 1.88, 8.11], [7.1, 8.66, 5.6]]}}, "density": {"method": "The volume that VASP's r²SCAN+rVV10 gave after the learned potential's quench.", "known_error": "It was 4% from the measured density (root mean square) in 45 oxide glasses and dense films.", "g_per_cm3": 2.75}, "thermal_conductivity": {"method": "Calculated by the harmonic theory of Allen and Feldman, in r²SCAN+rVV10 without spin, by our plane-wave PAW DFT code. That relaxed the cell's atoms again at its volume, to 0.003 eV/Å, and found its force constants by perturbation theory, at 500 eV and Γ. They were interpolated to 4×4×4 wavevectors, with the long-ranged forces of the Born charges. A mode's diffusivity sums its couplings to the others by the heat flux, and we gave that sum's delta function a Gaussian's standard deviation of 1.7 meV, which is four spacings of the lower half of the modes. The modes have Bose–Einstein statistics, and the structure is frozen at every temperature. Anharmonicity, the long free paths of sound waves, any electrons' heat and a film's interfaces are left out.", "known_error": "It usually reads low, and it failed its check on films. For about 55 bulk oxide glasses at room temperature, it gave a median 0.8 of the measured value, and 0.65 to 1.1 for eight in ten. About a quarter of those were measured as diffusivities, which we multiplied by our own heat capacities. For 19 oxide and nitride films the median was 0.8 too, but that range was 0.5 to 1.6, and it predicted the changes between one laboratory's films no better than assuming none. In–Zn and In–Ga–Zn oxides read 0.45 to 0.75, and no oxide of Hf or Zr could be checked. Other temperatures are nearly unchecked, and the cold values can be much lower still, as Si₃N₄'s was at 100 K.", "at_300_k_w_per_m_k": 1.13, "along_x_y_and_z_at_300_k_w_per_m_k": [1.21, 1.23, 0.966], "by_temperature_w_per_m_k": {"100 K": 0.462, "150 K": 0.709, "200 K": 0.893, "250 K": 1.03, "300 K": 1.13, "400 K": 1.27, "500 K": 1.36, "600 K": 1.42}}, "dielectric_response": {"method": "Perturbation theory in r²SCAN+rVV10 by our DFT code, on a shifted 2×2×2 mesh, with the ions' part from the harmonic modes at Γ. One soft mode can dominate that part in a cell.", "known_error": "These weren't themselves checked against measurements. In 356 oxide cells both constants were a median 2% above those of a method in VASP, whose static constant erred by about 25% against measured oxides. That one was 1.6 to 1.8 times too high for five of nine films with much La or Zr, and only 0.4 to 0.6 of the four highest measured constants, those of Nb₂O₅, SrTa₂O₆, LaLuO₃ and a bismuth borate.", "electronic_dielectric_constant": 3.14, "static_dielectric_constant": 6.69, "mean_born_charges_e": {"Al": 2.74, "N": -2.21, "O": -1.84, "Si": 3.17}}, "run_times": ["r²SCAN+rVV10 relaxation, perturbation theory with a field and Allen–Feldman sums in our DFT code (101 atoms): 421 s on 16 vCPUs (AMD EPYC)."]}